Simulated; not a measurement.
{"formula": "HfPd7Au4", "space_group": "P-1", "property": "plasma frequency and Fermi velocity", "method": {"name": "r²SCAN", "program": "The DFT code and BoltzTraP2 26.3.1", "known_error": "In our tests on 28 metals, its plasma frequencies missed the measured ones by 13% in the median and were mostly too high, most of all in the magnets Fe and FeSn, at 1.7 and 2.6 times the measured."}, "notes": ["BoltzTraP2 interpolated the bands from 13796 irreducible k-points. The sums over the Fermi surface are at 300 K, without spin–orbit coupling. The plasma frequency is Drude's, unscreened. All electrons are taken to have one mean free path λ, which isn't calculated. Correlations that make electrons heavier are left out."], "structure": {"cell": {"a": 4.893, "b": 5.694, "c": 7.509, "alpha": 101.85, "beta": 109, "gamma": 90.47}, "sites": [["Hf", "1a", 0, 0, 0], ["Pd", "1c", 0, 0.5, 0], ["Pd", "2i", 0.003, 0.6762, 0.6766], ["Pd", "2i", 0.4926, 0.0786, 0.3261], ["Pd", "2i", 0.4972, 0.2484, 0.0006], ["Au", "2i", 0.0018, 0.171, 0.6665], ["Au", "2i", 0.5005, 0.4213, 0.668]], "relaxed_in": "r²SCAN", "starting_structure": "a calculated one from the Alexandria database"}, "values": {"plasma_frequency_eV": 4.6, "rms_fermi_velocity_1e5_m_per_s": 6.11, "resistivity_times_mean_free_path_1e-16_ohm_m2": 15.3, "lowest_plasma_frequency_eV": 3.82, "highest_plasma_frequency_eV": 5.31, "resistivity_times_mean_free_path_along_best_axis_1e-16_ohm_m2": 11.9, "resistivity_times_mean_free_path_along_worst_axis_1e-16_ohm_m2": 21.2}, "ground_state": {"method": "r²SCAN", "program": "dft", "energy_above_hull_meV_per_atom": 19, "magnetic_order": "none"}, "notes_on_the_results": {"notes": ["The plasma frequency is 5.31 eV at 20° from [011], 4.54 at 26° from the normal to the bc plane and 3.82 at 11° from [1−11], with a root mean square of 4.60. On their own k-mesh, these sums have 0.35 states per eV and atom at the Fermi level.", "The resistivity times λ is 11.9 × 10⁻¹⁶ Ω m² at 19° from [1−1−1], 15.3 at 22° from the normal to the bc plane and 21.2 at 15° from [1−11], with a harmonic mean of 15.3."]}, "run_times": {"this_property": ["r²SCAN single point with band energies, 31 runs (12 atoms, 240 k-points): from 23 s (bands at 196 k-points) to 94 s (bands at 812 k-points) on 16 vCPUs, summing to 22 min.", "BoltzTraP2, band interpolation and Boltzmann transport, 3 runs (12 atoms): from 5 s (5 bands, 196 irreducible k-points) to 11 s (7 bands, 1,410 irreducible k-points) on 4 vCPUs (Intel Xeon), summing to 23 s.", "BoltzTraP2, band interpolation and Boltzmann transport, 2 runs (12 atoms, 7 bands): 1.9 min (4,578 irreducible k-points) and 10 min (13,796 irreducible k-points) on 32 vCPUs.", "Together these used 12 vCPU-hours."]}}